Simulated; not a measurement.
{"formula": "NaLa2IrO6", "space_group": "P2_1/c", "property": "surface energy and band edges", "of": {"face": "(0 0 1)", "terminations": ["0.5 O (out of 2 O), with LaO at 1.49 Å, LaO at 1.65 Å, 2 O at 3.16 Å, NaIr at 3.59 Å, 2 O at 4.02 Å, LaO at 5.53 Å, LaO at 5.69 Å, 2 O at 7.20 Å and NaIr at 7.63 Å beneath it as cut", "1.5 O (out of 2 O), with NaIr at 0.43 Å beneath it as cut"]}, "method": {"name": "r²SCAN on a slab, with HSE06 for the band edges that are marked so", "program": "dft", "known_error": "Magnets with a gap are untested, and on ten faces of other crystals ionisation energies were on average 0.8 eV too low in r²SCAN and 0.4 eV off in HSE06, and up to 1.7 and 1.1 too low."}, "notes": ["The slab was started in the crystal's magnetic order, and no other was tried at the face.", "The band edges are the crystal's own, and leave out the face's states in the gap, which either side may hold.", "The moments are sizes, for each element's outermost atoms, however deep those lie. Each is within a sphere whose radius is about 0.4 of its atom's shortest bond, so a change in that bond at the face changes the value by that alone.", "The cut shares one plane's atoms unevenly between the two sides, and a face that ends in a whole plane can have very different values.", "The slab's two sides differ, so its energy and stress are their means, and any pair of numbers is in the order of the terminations.", "The slab's atoms weren't shaken in DFT, so any distortion that orders the orbitals at the face may have been missed. In our tests with a U on six faces whose ions have a choice of orbitals, shaking lowered two surface energies, by 12 and 23%.", "The slab is bare and stoichiometric. A learned potential (PET-OMat) chose its cut and starting positions, from which r²SCAN relaxed it, with its middle held. A reconstruction may have been missed.", "The values leave out spin–orbit coupling.", "The remaining notes are on the crystal's structure and ground state.", "The magnetic orders were compared without spin–orbit coupling, which is strong on Ir, and can change which is lowest.", "r²SCAN can choose the wrong magnetic order, or give one to a crystal that really has none."], "caution": "Some of these results are doubtful; see the notes after them.", "values": {"mean_surface_energy_J_per_m2": 1.25, "ionisation_energy_eV": [4.37, 4.62], "electron_affinity_eV": [3.94, 4.18], "ionisation_energy_hse06_eV": [5.25, 5.38], "electron_affinity_hse06_eV": [3.61, 3.73], "empty_surface_states_below_conduction_bottom_eV": 0.23, "mean_tensile_surface_stress_averaged_over_directions_N_per_m": -0.3, "outer_atoms_move_out_from_slab_middle_A": [{"O": -0.4}, {"O": {"least": -0.89, "greatest": 0.38}}], "moment_within_spheres_of_topmost_atoms_μB": [{"Ir": 0.8}, {"Ir": {"least": 0.3, "greatest": 1.13}}], "their_moment_within_spheres_in_the_crystal_μB": [{"Ir": 0.82}, {"Ir": 0.82}]}, "structure": {"cell": {"a": 5.586, "b": 5.924, "c": 9.691, "beta": 123.44}, "sites": [["Na", "2a", 0, 0, 0], ["La", "4e", 0.2293, 0.0663, 0.744], ["Ir", "2d", 0.5, 0, 0.5], ["O", "4e", 0.1552, 0.1763, 0.449], ["O", "4e", 0.2806, 0.7247, 0.4441], ["O", "4e", 0.3666, 0.0398, 0.2635]], "relaxed_in": "r²SCAN", "starting_structure": "a measured one from the Crystallography Open Database", "slab": {"atoms": 120, "thickness_A": 24.3, "surface_cell": {"a": 5.59, "b": 11.85, "gamma": 90.0}}}, "ground_state": {"method": "r²SCAN", "program": "dft", "energy_above_hull_meV_per_atom": 0, "magnetic_order": "antiferromagnetic"}, "notes_on_the_results": {"notes": ["Those differ slightly, which adds to the error of any difference between the runs, and can by itself fail a check.", "Relaxing moves O atoms by up to 1.5 Å, so the values are of a face that has rearranged, and may no longer end as it was cut.", "The slab has a gap of at most 0.2 eV. That may be because its faces have states of their own or charge passes between them, but also because its d or f electrons have filled other orbitals than in the crystal, so all its values are doubtful.", "The cut breaks 16.6 La–O (2.40 to 2.90 Å), 4.5 Ir–O (1.93 to 2.00 Å) and 4.5 Na–O (2.24 to 2.34 Å) bonds per nm², for the two new faces together.", "Another cut of this face, which the learned potential puts about as low or lower, wasn't calculated to the end or failed a check.", "The remaining notes are on the crystal's structure and ground state.", "Without a U, the gap in r²SCAN of a compound with moments on an open d shell can be several times too narrow.", "By the formula's charges, its Ir has four 5d electrons, and in an octahedron spin–orbit coupling usually leaves such an ion with no moment (J = 0). So the real crystal may well have no moments on Ir, and no order of them. In our tests K₂OsBr₆ and Ba₂YIrO₆ kept their moments even with the coupling, though both are really non-magnetic (Warzanowski et al., doi:10.1103/PhysRevB.108.125120, 2023; and Hammerath et al., arXiv:1707.06027, 2017)."]}, "run_times": {"this_property": ["The learned potential PET-OMat, first guess at the structure, which DFT may not use (40 atoms): 8 s on 4 vCPUs (AMD EPYC).", "The learned potential PET-OMat, screening and relaxations of candidate slabs, 6 runs: from 14 s (at most 96 atoms) to 18 min (at most 200 atoms, 10 faces) on 16 vCPUs, summing to 32 min.", "r²SCAN relaxation in a fixed cell, 7 runs (spin-polarised, cell with vacuum): from 77 s (40 atoms, 12 k-points, 9 steps) to 11 min (160 atoms, 4 k-points, 8 steps) on 16 vCPUs (AMD EPYC), summing to 32 min.", "r²SCAN relaxation in a fixed cell (240 atoms, 4 k-points, spin-polarised, cell with vacuum, 7 steps): 24 min on 32 vCPUs (Intel Xeon).", "r²SCAN single point, 16 runs (spin-polarised): from 16 s (40 atoms, 6 k-points, cell with vacuum) to 14 min (240 atoms, 6 k-points, cell with vacuum) on 16 vCPUs, summing to 52 min.", "r²SCAN single point (120 atoms, 50 k-points, spin-polarised, cell with vacuum): 25 min on 32 vCPUs (Intel Xeon).", "r²SCAN single point with band energies, 6 runs (spin-polarised): from 12 s (40 atoms, 16 k-points, bands at 1 k-point) to 47 min (240 atoms, 6 k-points, bands at 14 k-points, cell with vacuum) on 16 vCPUs, summing to 81 min.", "r²SCAN single point (120 atoms, 18 k-points, spin-polarised, cell with vacuum): 1.7 h on 16 vCPUs (AMD EPYC).", "r²SCAN single point, with its SCF unconverged (120 atoms, 50 k-points, spin-polarised, cell with vacuum): 4.5 h on 32 vCPUs (Intel Xeon).", "r²SCAN single point, out of memory, 2 runs (120 atoms, 50 k-points, spin-polarised, cell with vacuum): 2 to 17 s each on 32 vCPUs (Intel Xeon).", "HSE06 single point with band energies (40 atoms, 16 k-points, bands at 2 k-points, spin-polarised): 2.0 min on 32 vCPUs (Intel Xeon).", "HSE06 single point, 3 runs (6 k-points, spin-polarised, cell with vacuum): from 2.7 min (40 atoms) to 15 min (80 atoms) on 16 vCPUs, summing to 23 min.", "Together these used 258 vCPU-hours.", "These runs were for 5 cuts of its faces together."]}}